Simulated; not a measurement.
{"formula": "AgSnTeSe", "space_group": "R-3m", "property": "electric field gradients and quadrupole couplings", "method": {"name": "r²SCAN+rVV10", "program": "dft", "known_error": "In our tests on 74 crystals, 83 quadrupole couplings of various elements lay typically 10% from the measured ones, and within 25% four times in five, though small ones can be far off."}, "notes": ["The gradients are for atoms at rest. Vzz is the tensor's principal value of largest size.", "Spin–orbit coupling is left out, which can move the gradients at and beside Sn and Te. In our tests it moved some heavy elements' by next to nothing, and Bi's in Bi₂Se₃ by over half."], "caution": "Some of these results are doubtful; see the notes after them.", "values": {"sites": {"Ag": {"Vzz_1e21_V_per_m2": 0.67, "asymmetry": 0.0, "Vzz_axis": "along c (towards a neighbouring Se)"}, "Sn": {"Vzz_1e21_V_per_m2": 1.8, "asymmetry": 0.0}, "Te": {"Vzz_1e21_V_per_m2": 3.65, "asymmetry": 0.0}, "Se": {"Vzz_1e21_V_per_m2": 5.6, "asymmetry": 0.0}}}, "structure": {"cell": {"a": 4.184, "c": 42.382}, "sites": [["Ag", "6c", 0, 0, 0.1846], ["Sn", "6c", 0, 0, 0.4093], ["Te", "6c", 0, 0, 0.2964], ["Se", "6c", 0, 0, 0.1195]], "relaxed_in": "r²SCAN+rVV10", "starting_structure": "a calculated one from the Alexandria database"}, "ground_state": {"method": "r²SCAN+rVV10", "program": "dft", "energy_above_hull_meV_per_atom": 72, "magnetic_order": "none"}, "notes_on_the_results": {"notes": ["By Löwdin's projections, Ag's d orbitals hold 9.87 electrons, and dxy + dx²−y² − (dxz + dyz)/2 − dz² is +0.03, with z along the axis of Vzz. These counts move charge from anions to cations, so they compare only between sites with like neighbours, and to about 0.03 electron. A positive imbalance makes Vzz more positive, but uneven p orbitals, which aren't counted, often outweigh it.", "At Sn, Te and Se, a coarser mesh of k-points may change the gradient by up to a quarter, or by 0.04 × 10²¹ V/m² where it is small."]}, "run_times": {"this_property": ["r²SCAN+rVV10 single point with electric field gradients, 2 runs (8 atoms): 13 s (1,024 k-points) and 24 s (2,000 k-points) on 16 vCPUs (Intel Xeon).", "r²SCAN+rVV10 single point (8 atoms, 432 k-points): 57 s on 4 vCPUs (Intel Xeon).", "Together these used 14 vCPU-minutes."]}}